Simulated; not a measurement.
{"material": "amorphous Ti₀.₉Sr₀.₁O₁.₉ on GaN", "family": "amorphous insulators on GaN and silicon carbide", "design": {"channel": "GaN", "host": "Ti", "guest": "Sr", "share": 0.1, "nitrogen": 0}, "what": "one periodic stack of amorphous Ti₀.₉Sr₀.₁O₁.₉ and GaN(0001), with two interfaces", "formula": "Ga120Sr4Ti34H18N120O81", "method": "Quenched from the melt with the learned potential PET-MAD, and partly relaxed in r²SCAN with the channel's inner planes held. The barriers use this stack's line-up, HSE06 edges for the channel, and dielectric-dependent PBE0 edges for the vibrating glass. The channel is two mirrored halves, whose backs are capped with hydrogen and face each other across a gap.", "check_against_measurements": {"summary": "Barriers for holes were compared with 18 photoemission values from three groups, mostly of simple oxides on GaN. A change of insulator within one group's values was 0.63 eV off, against 1.03 eV for predicting no change, but among the metal oxides alone it was hardly better than predicting no change. Barriers for electrons failed the same check (1.6 eV off, no better than no change), and oxynitrides, the interface's own dipole and the other properties are unchecked.", "properties": {"barrier for holes": {"bar": "missed, with an error in a change of 0.63 eV, where 0.5 was allowed and predicting no change gives 1.03", "least_change_taken_as_resolved": "0.65 eV"}}, "failed": {"barrier for electrons": "an error in a change of 1.63 eV, against a bar of 0.50 and 1.60 for predicting no change"}}, "known_limit": "Against 12 measured cases on GaN and SiC, ten of this method's conduction edges were within about 0.8 eV, as often high as low. MgO's was about 3 eV too low, and that of an oxide of Al and Ti 1.5 eV too high. So a change in the barrier for electrons between insulators was no better than predicting none.", "caveats": ["By our own rule, a cell is partly crystallised if its cations' strongest Bragg peak is over half a perfect crystal's. Glassy ones have 0.15 to 0.4 of it, and some lie between.", "The hybrid's gaps of these glasses can miss those of real films by about 2 eV either way. Silica's is 9.9 eV against a measured 8.9 (Afanas'ev and Stesmans, 2000), and MgO's barriers on GaN are 2.3 eV for holes and 0.1 for electrons, against a measured 1.2 and 2.8 (Supardan and colleagues, 2019)."], "against_photoemission": "This very pair wasn't compared. In the check's TiO₂ on GaN, the insulator's conduction edge over the channel's valence edge is 0.53 eV above one group's measured value, and the barrier for holes is 0.34 eV above one group's measured value. This design may miss by another amount.", "quench_ps": 14.1, "partly_crystallised": false, "strongest_bragg_peak_of_the_cations": 0.262, "barriers_ev": {"electrons": 0.53, "holes": 0.94}, "r2scan_gap_at_one_k_point_ev": 2.191, "largest_force_left_ev_angstrom": 0.113, "structure_from_learned_potential": {"lattice_angstrom": [[9.567, 5.524, 0.0], [-9.567, 5.524, 0.0], [0.0, 0.0, 45.193]], "sites_fractional": [["Ga", 0.9984, 0.5028, 0.6206], ["Ga", 0.1669, 0.8314, 0.6193], ["Ga", 0.0034, 0.0002, 0.6208], ["Ga", 0.1655, 0.3307, 0.6214], ["Ga", 0.3302, 0.6654, 0.6193], ["Ga", 0.3333, 0.1602, 0.6208], ["Ga", 0.4989, 0.4994, 0.6203], ["Ga", 0.6723, 0.8293, 0.6211], ["Ga", 0.5031, 0.9994, 0.6202], ["Ga", 0.6677, 0.3432, 0.6191], ["Ga", 0.8369, 0.6673, 0.6218], ["Ga", 0.8291, 0.1614, 0.6214], ["N", 0.1653, 0.6647, 0.6053], ["N", 0.3358, 0.9959, 0.6053], ["N", 0.1687, 0.1668, 0.6072], ["N", 0.3303, 0.4977, 0.6062], ["N", 0.504, 0.8305, 0.6075], ["N", 0.4939, 0.331, 0.6065], ["N", 0.6686, 0.6632, 0.6067], ["N", 0.8347, 0.998, 0.6065], ["N", 0.6667, 0.1715, 0.6074], ["N", 0.8376, 0.5044, 0.6045], ["N", 0.0021, 0.8345, 0.6062], ["N", 0.9972, 0.3315, 0.6084], ["Ga", 0.1661, 0.6663, 0.5628], ["Ga", 0.3336, 0.9994, 0.5629], ["Ga", 0.1671, 0.1667, 0.5637], ["Ga", 0.3327, 0.4993, 0.5633], ["Ga", 0.5007, 0.8328, 0.5636], ["Ga", 0.4987, 0.3329, 0.5633], ["Ga", 0.6675, 0.6661, 0.5636], ["Ga", 0.8337, 0.9996, 0.5635], ["Ga", 0.6668, 0.1676, 0.5637], ["Ga", 0.8345, 0.5014, 0.5626], ["Ga", 1.0, 0.8332, 0.5634], ["Ga", 0.9997, 0.3334, 0.5642], ["N", 0.0, 0.5, 0.5492], ["N", 0.1667, 0.8333, 0.5492], ["N", 0.0, 0.0, 0.5492], ["N", 0.1667, 0.3333, 0.5492], ["N", 0.3333, 0.6667, 0.5492], ["N", 0.3333, 0.1667, 0.5492], ["N", 0.5, 0.5, 0.5492], ["N", 0.6667, 0.8333, 0.5492], ["N", 0.5, 0.0, 0.5492], ["N", 0.6667, 0.3333, 0.5492], ["N", 0.8333, 0.6667, 0.5492], ["N", 0.8333, 0.1667, 0.5492], ["Ga", 0.0, 0.5, 0.5059], ["Ga", 0.1667, 0.8333, 0.5059], ["Ga", 0.0, 0.0, 0.5059], ["Ga", 0.1667, 0.3333, 0.5059], ["Ga", 0.3333, 0.6667, 0.5059], ["Ga", 0.3333, 0.1667, 0.5059], ["Ga", 0.5, 0.5, 0.5059], ["Ga", 0.6667, 0.8333, 0.5059], ["Ga", 0.5, 0.0, 0.5059], ["Ga", 0.6667, 0.3333, 0.5059], ["Ga", 0.8333, 0.6667, 0.5059], ["Ga", 0.8333, 0.1667, 0.5059], ["N", 0.1667, 0.6667, 0.4917], ["N", 0.3333, 1.0, 0.4917], ["N", 0.1667, 0.1667, 0.4917], ["N", 0.3333, 0.5, 0.4917], ["N", 0.5, 0.8333, 0.4917], ["N", 0.5, 0.3333, 0.4917], ["N", 0.6667, 0.6667, 0.4917], ["N", 0.8333, 1.0, 0.4917], ["N", 0.6667, 0.1667, 0.4917], ["N", 0.8333, 0.5, 0.4917], ["N", 0.0, 0.8333, 0.4917], ["N", 1.0, 0.3333, 0.4917], ["Ga", 0.1667, 0.6667, 0.4484], ["Ga", 0.3333, 1.0, 0.4484], ["Ga", 0.1667, 0.1667, 0.4484], ["Ga", 0.3333, 0.5, 0.4484], ["Ga", 0.5, 0.8333, 0.4484], ["Ga", 0.5, 0.3333, 0.4484], ["Ga", 0.6667, 0.6667, 0.4484], ["Ga", 0.8333, 1.0, 0.4484], ["Ga", 0.6667, 0.1667, 0.4484], ["Ga", 0.8333, 0.5, 0.4484], ["Ga", 0.0, 0.8333, 0.4484], ["Ga", 1.0, 0.3333, 0.4484], ["N", 0.0, 0.5, 0.4343], ["N", 0.1667, 0.8333, 0.4343], ["N", 0.0, 0.0, 0.4343], ["N", 0.1667, 0.3333, 0.4343], ["N", 0.3333, 0.6667, 0.4343], ["N", 0.3333, 0.1667, 0.4343], ["N", 0.5, 0.5, 0.4343], ["N", 0.6667, 0.8333, 0.4343], ["N", 0.5, 0.0, 0.4343], ["N", 0.6667, 0.3333, 0.4343], ["N", 0.8333, 0.6667, 0.4343], ["N", 0.8333, 0.1667, 0.4343], ["Ga", 0.0, 0.5, 0.391], ["Ga", 0.1667, 0.8333, 0.391], ["Ga", 0.0, 0.0, 0.391], ["Ga", 0.1667, 0.3333, 0.391], ["Ga", 0.3333, 0.6667, 0.391], ["Ga", 0.3333, 0.1667, 0.391], ["Ga", 0.5, 0.5, 0.391], ["Ga", 0.6667, 0.8333, 0.391], ["Ga", 0.5, 0.0, 0.391], ["Ga", 0.6667, 0.3333, 0.391], ["Ga", 0.8333, 0.6667, 0.391], ["Ga", 0.8333, 0.1667, 0.391], ["N", 0.1667, 0.6667, 0.3768], ["N", 0.3333, 1.0, 0.3768], ["N", 0.1667, 0.1667, 0.3768], ["N", 0.3333, 0.5, 0.3768], ["N", 0.5, 0.8333, 0.3768], ["N", 0.5, 0.3333, 0.3768], ["N", 0.6667, 0.6667, 0.3768], ["N", 0.8333, 1.0, 0.3768], ["N", 0.6667, 0.1667, 0.3768], ["N", 0.8333, 0.5, 0.3768], ["N", 0.0, 0.8333, 0.3768], ["N", 1.0, 0.3333, 0.3768], ["H", 0.3333, 1.0, 0.3542], ["H", 0.1667, 0.1667, 0.3542], ["H", 0.3333, 0.5, 0.3542], ["H", 0.5, 0.8333, 0.3542], ["H", 0.6667, 0.6667, 0.3542], ["H", 0.6667, 0.1667, 0.3542], ["H", 0.8333, 0.5, 0.3542], ["H", 0.0, 0.8333, 0.3542], ["H", 1.0, 0.3333, 0.3542], ["Ga", 0.0004, 0.5036, 0.0002], ["Ga", 0.1715, 0.8386, 0.9987], ["Ga", 0.9987, 0.0021, 0.9988], ["Ga", 0.1658, 0.3323, 0.0004], ["Ga", 0.3311, 0.6658, 0.9994], ["Ga", 0.3372, 0.169, 0.9995], ["Ga", 0.4987, 0.5013, 0.0012], ["Ga", 0.6664, 0.8358, 0.0], ["Ga", 0.4993, 0.9988, 0.0], ["Ga", 0.6688, 0.3359, 0.0003], ["Ga", 0.8313, 0.6671, 0.002], ["Ga", 0.8345, 0.1712, 0.0018], ["N", 0.1665, 0.6705, 0.0135], ["N", 0.3355, 0.0019, 0.0144], ["N", 0.1685, 0.1653, 0.0137], ["N", 0.331, 0.4994, 0.014], ["N", 0.4975, 0.8321, 0.0141], ["N", 0.5014, 0.3344, 0.0145], ["N", 0.6652, 0.6703, 0.0149], ["N", 0.8333, 0.0027, 0.0143], ["N", 0.6648, 0.1669, 0.0139], ["N", 0.8341, 0.5016, 0.0153], ["N", 0.0019, 0.8361, 0.0128], ["N", 0.002, 0.3377, 0.0149], ["Ga", 0.1667, 0.6675, 0.057], ["Ga", 0.3336, 0.0002, 0.0573], ["Ga", 0.1671, 0.1662, 0.057], ["Ga", 0.3329, 0.5, 0.0573], ["Ga", 0.4996, 0.833, 0.0572], ["Ga", 0.5001, 0.3331, 0.0574], ["Ga", 0.6663, 0.6674, 0.0578], ["Ga", 0.8335, 0.0, 0.0574], ["Ga", 0.6661, 0.1666, 0.0574], ["Ga", 0.8336, 0.4999, 0.0579], ["Ga", 0.001, 0.8343, 0.0568], ["Ga", 0.0007, 0.3344, 0.0577], ["N", 0.0, 0.5, 0.0716], ["N", 0.1667, 0.8333, 0.0716], ["N", 0.0, 0.0, 0.0716], ["N", 0.1667, 0.3333, 0.0716], ["N", 0.3333, 0.6667, 0.0716], ["N", 0.3333, 0.1667, 0.0716], ["N", 0.5, 0.5, 0.0716], ["N", 0.6667, 0.8333, 0.0716], ["N", 0.5, 0.0, 0.0716], ["N", 0.6667, 0.3333, 0.0716], ["N", 0.8333, 0.6667, 0.0716], ["N", 0.8333, 0.1667, 0.0716], ["Ga", 0.0, 0.5, 0.1149], ["Ga", 0.1667, 0.8333, 0.1149], ["Ga", 0.0, 0.0, 0.1149], ["Ga", 0.1667, 0.3333, 0.1149], ["Ga", 0.3333, 0.6667, 0.1149], ["Ga", 0.3333, 0.1667, 0.1149], ["Ga", 0.5, 0.5, 0.1149], ["Ga", 0.6667, 0.8333, 0.1149], ["Ga", 0.5, 0.0, 0.1149], ["Ga", 0.6667, 0.3333, 0.1149], ["Ga", 0.8333, 0.6667, 0.1149], ["Ga", 0.8333, 0.1667, 0.1149], ["N", 0.1667, 0.6667, 0.1291], ["N", 0.3333, 1.0, 0.1291], ["N", 0.1667, 0.1667, 0.1291], ["N", 0.3333, 0.5, 0.1291], ["N", 0.5, 0.8333, 0.1291], ["N", 0.5, 0.3333, 0.1291], ["N", 0.6667, 0.6667, 0.1291], ["N", 0.8333, 1.0, 0.1291], ["N", 0.6667, 0.1667, 0.1291], ["N", 0.8333, 0.5, 0.1291], ["N", 0.0, 0.8333, 0.1291], ["N", 1.0, 0.3333, 0.1291], ["Ga", 0.1667, 0.6667, 0.1724], ["Ga", 0.3333, 1.0, 0.1724], ["Ga", 0.1667, 0.1667, 0.1724], ["Ga", 0.3333, 0.5, 0.1724], ["Ga", 0.5, 0.8333, 0.1724], ["Ga", 0.5, 0.3333, 0.1724], ["Ga", 0.6667, 0.6667, 0.1724], ["Ga", 0.8333, 1.0, 0.1724], ["Ga", 0.6667, 0.1667, 0.1724], ["Ga", 0.8333, 0.5, 0.1724], ["Ga", 0.0, 0.8333, 0.1724], ["Ga", 1.0, 0.3333, 0.1724], ["N", 0.0, 0.5, 0.1866], ["N", 0.1667, 0.8333, 0.1866], ["N", 0.0, 0.0, 0.1866], ["N", 0.1667, 0.3333, 0.1866], ["N", 0.3333, 0.6667, 0.1866], ["N", 0.3333, 0.1667, 0.1866], ["N", 0.5, 0.5, 0.1866], ["N", 0.6667, 0.8333, 0.1866], ["N", 0.5, 0.0, 0.1866], ["N", 0.6667, 0.3333, 0.1866], ["N", 0.8333, 0.6667, 0.1866], ["N", 0.8333, 0.1667, 0.1866], ["Ga", 0.0, 0.5, 0.2299], ["Ga", 0.1667, 0.8333, 0.2299], ["Ga", 0.0, 0.0, 0.2299], ["Ga", 0.1667, 0.3333, 0.2299], ["Ga", 0.3333, 0.6667, 0.2299], ["Ga", 0.3333, 0.1667, 0.2299], ["Ga", 0.5, 0.5, 0.2299], ["Ga", 0.6667, 0.8333, 0.2299], ["Ga", 0.5, 0.0, 0.2299], ["Ga", 0.6667, 0.3333, 0.2299], ["Ga", 0.8333, 0.6667, 0.2299], ["Ga", 0.8333, 0.1667, 0.2299], ["N", 0.1667, 0.6667, 0.244], ["N", 0.3333, 1.0, 0.244], ["N", 0.1667, 0.1667, 0.244], ["N", 0.3333, 0.5, 0.244], ["N", 0.5, 0.8333, 0.244], ["N", 0.5, 0.3333, 0.244], ["N", 0.6667, 0.6667, 0.244], ["N", 0.8333, 1.0, 0.244], ["N", 0.6667, 0.1667, 0.244], ["N", 0.8333, 0.5, 0.244], ["N", 0.0, 0.8333, 0.244], ["N", 1.0, 0.3333, 0.244], ["H", 0.3333, 1.0, 0.2666], ["H", 0.1667, 0.1667, 0.2666], ["H", 0.3333, 0.5, 0.2666], ["H", 0.5, 0.8333, 0.2666], ["H", 0.6667, 0.6667, 0.2666], ["H", 0.6667, 0.1667, 0.2666], ["H", 0.8333, 0.5, 0.2666], ["H", 0.0, 0.8333, 0.2666], ["H", 1.0, 0.3333, 0.2666], ["O", 0.1664, 0.3356, 0.6631], ["O", 0.3394, 0.1282, 0.7677], ["O", 0.4765, 0.772, 0.9084], ["Ti", 0.9946, 0.1675, 0.9406], ["O", 0.2602, 0.3781, 0.8128], ["Ti", 0.979, 0.8156, 0.8395], ["O", 0.2035, 0.6788, 0.8969], ["O", 0.5931, 0.7212, 0.8006], ["Ti", 0.3073, 0.6268, 0.9204], ["O", 0.074, 0.7168, 0.8472], ["O", 0.9737, 0.0067, 0.9581], ["O", 0.4823, 0.0331, 0.9012], ["Ti", 0.8207, 0.0395, 0.837], ["O", 0.4903, 0.9878, 0.9581], ["Ti", 0.3583, 0.9868, 0.6792], ["O", 0.6942, 0.5911, 0.7052], ["Ti", 0.0235, 0.4302, 0.767], ["O", 0.7324, 0.317, 0.9054], ["Ti", 0.1256, 0.3314, 0.8842], ["O", 0.8356, 0.1003, 0.8006], ["Ti", 0.1499, 0.6761, 0.6878], ["O", 0.5265, 0.7974, 0.7011], ["O", 0.0233, 0.8376, 0.7974], ["O", 0.6122, 0.37, 0.7435], ["O", 0.3431, 0.1191, 0.6596], ["O", 0.1984, 0.8721, 0.9576], ["O", 0.8601, 0.3378, 0.7481], ["Ti", 0.6819, 0.2466, 0.7318], ["O", 0.0982, 0.4477, 0.8615], ["O", 0.8483, 0.2002, 0.9606], ["O", 0.2741, 0.4609, 0.9049], ["O", 0.7617, 0.3508, 0.6979], ["O", 0.9802, 0.5334, 0.6607], ["O", 0.4888, 0.5472, 0.8418], ["Ti", 0.5814, 0.6548, 0.689], ["Ti", 0.6624, 0.147, 0.8901], ["Ti", 0.8681, 0.3549, 0.9379], ["O", 0.282, 0.6405, 0.6597], ["O", 0.6565, 0.8579, 0.9597], ["O", 0.9864, 0.8635, 0.7229], ["Ti", 0.6804, 0.9769, 0.6874], ["O", 0.3662, 0.1588, 0.9589], ["Ti", 0.1403, 0.0616, 0.8785], ["O", 0.9747, 0.8912, 0.8771], ["O", 0.5675, 0.3598, 0.8649], ["O", 0.5052, 0.9811, 0.6614], ["Ti", 0.199, 0.9982, 0.7976], ["Ti", 0.0167, 0.7424, 0.746], ["O", 0.3136, 0.6522, 0.9592], ["Ti", 0.4613, 0.7112, 0.739], ["O", 0.4125, 0.546, 0.7126], ["Ti", 0.0426, 0.5764, 0.8724], ["O", 0.9913, 0.6349, 0.7126], ["O", 0.2607, 0.2617, 0.8689], ["Ti", 0.4036, 0.5608, 0.8027], ["Sr", 0.9851, 0.802, 0.9269], ["O", 0.1615, 0.997, 0.8395], ["O", 0.8557, 0.4449, 0.8513], ["Ti", 0.584, 0.9189, 0.9334], ["Ti", 0.278, 0.4992, 0.6818], ["O", 0.0847, 0.3093, 0.762], ["Ti", 0.5123, 0.2801, 0.7825], ["Ti", 0.8058, 0.3109, 0.8241], ["O", 0.6955, 0.3612, 0.9593], ["Ti", 0.3919, 0.0056, 0.7477], ["O", 0.8739, 0.7137, 0.6625], ["Ti", 0.6595, 0.7329, 0.8372], ["O", 0.0154, 0.0037, 0.6619], ["O", 0.1525, 0.5113, 0.706], ["O", 0.5168, 0.4642, 0.7801], ["O", 0.1011, 0.6275, 0.7694], ["O", 0.332, 0.5895, 0.7667], ["O", 0.6235, 0.7156, 0.7447], ["O", 0.563, 0.138, 0.765], ["O", 0.0575, 0.1419, 0.9036], ["O", 0.6758, 0.5619, 0.9068], ["O", 0.198, 0.8834, 0.7587], ["Sr", 0.3816, 0.8434, 0.8589], ["O", 0.9855, 0.5009, 0.9592], ["O", 0.4721, 0.5399, 0.6596], ["O", 0.4483, 0.0963, 0.7131], ["O", 0.3303, 0.6739, 0.8175], ["O", 0.7988, 0.1169, 0.6609], ["O", 0.8264, 0.9668, 0.707], ["O", 0.137, 0.2941, 0.9606], ["O", 0.9194, 0.5776, 0.8993], ["O", 0.4294, 0.8504, 0.7582], ["O", 0.8077, 0.6548, 0.9616], ["O", 0.6406, 0.8739, 0.8524], ["Ti", 0.7421, 0.5041, 0.8758], ["O", 0.2272, 0.011, 0.9051], ["Ti", 0.6601, 0.5033, 0.9446], ["Ti", 0.8159, 0.5198, 0.6813], ["O", 0.8455, 0.8843, 0.8257], ["O", 0.6901, 0.093, 0.7165], ["O", 0.3129, 0.9051, 0.8077], ["O", 0.0981, 0.1011, 0.7907], ["O", 0.9873, 0.3242, 0.9133], ["Ti", 0.2809, 0.7509, 0.7864], ["Sr", 0.9583, 0.2553, 0.7016], ["Sr", 0.8479, 0.912, 0.7694], ["O", 0.7319, 0.0544, 0.9109], ["O", 0.7234, 0.1515, 0.8503], ["O", 0.0049, 0.1733, 0.8454], ["O", 0.6824, 0.3295, 0.8034], ["O", 0.5106, 0.4928, 0.9609], ["O", 0.7825, 0.6511, 0.8492], ["Ti", 0.653, 0.5536, 0.7496], ["O", 0.6975, 0.8161, 0.6626], ["O", 0.8305, 0.6496, 0.7617], ["Ti", 0.418, 0.3524, 0.8464], ["O", 0.4055, 0.2339, 0.8173], ["Ti", 0.0797, 0.2433, 0.8031], ["Ti", 0.3434, 0.0177, 0.9374], ["Ti", 0.9054, 0.8721, 0.6863], ["O", 0.2779, 0.824, 0.7087], ["O", 0.1886, 0.8284, 0.6599], ["O", 0.9808, 0.3768, 0.8053], ["O", 0.6857, 0.4446, 0.653]]}, "structure_after_r2scan": {"lattice_angstrom": [[9.567, 5.524, 0.0], [-9.567, 5.524, 0.0], [0.0, 0.0, 45.193]], "sites_fractional": [["Ga", 0.999, 0.5031, 0.6218], ["Ga", 0.1673, 0.8321, 0.6198], ["Ga", 0.0012, 0.999, 0.6229], ["Ga", 0.1686, 0.334, 0.6215], ["Ga", 0.3313, 0.6674, 0.6192], ["Ga", 0.3334, 0.1627, 0.6217], ["Ga", 0.5018, 0.5043, 0.6223], ["Ga", 0.6682, 0.8303, 0.6193], ["Ga", 0.5022, 0.9992, 0.6185], ["Ga", 0.6667, 0.3416, 0.6191], ["Ga", 0.837, 0.668, 0.6217], ["Ga", 0.8296, 0.1607, 0.6204], ["N", 0.1647, 0.6652, 0.6057], ["N", 0.3351, 0.9982, 0.6058], ["N", 0.1672, 0.1662, 0.6082], ["N", 0.3334, 0.5004, 0.6066], ["N", 0.5013, 0.8319, 0.6059], ["N", 0.494, 0.3337, 0.6071], ["N", 0.6698, 0.6646, 0.6068], ["N", 0.8359, 0.9979, 0.6063], ["N", 0.6668, 0.1712, 0.607], ["N", 0.8377, 0.5046, 0.6054], ["N", 0.0022, 0.8352, 0.6069], ["N", 0.9985, 0.3324, 0.6086], ["Ga", 0.1659, 0.6663, 0.5631], ["Ga", 0.3332, 0.9998, 0.563], ["Ga", 0.1666, 0.1663, 0.5643], ["Ga", 0.3336, 0.4997, 0.5636], ["Ga", 0.5, 0.8327, 0.5628], ["Ga", 0.4983, 0.3335, 0.5638], ["Ga", 0.6673, 0.6657, 0.5636], ["Ga", 0.8345, 0.9996, 0.5634], ["Ga", 0.667, 0.1678, 0.5633], ["Ga", 0.8349, 0.5016, 0.563], ["Ga", 0.9999, 0.8336, 0.5638], ["Ga", 0.0002, 0.3339, 0.5643], ["N", 0.0, 0.5, 0.5492], ["N", 0.1667, 0.8333, 0.5492], ["N", 0.0, 0.0, 0.5492], ["N", 0.1667, 0.3333, 0.5492], ["N", 0.3333, 0.6667, 0.5492], ["N", 0.3333, 0.1667, 0.5492], ["N", 0.5, 0.5, 0.5492], ["N", 0.6667, 0.8333, 0.5492], ["N", 0.5, 0.0, 0.5492], ["N", 0.6667, 0.3333, 0.5492], ["N", 0.8333, 0.6667, 0.5492], ["N", 0.8333, 0.1667, 0.5492], ["Ga", 0.0, 0.5, 0.5059], ["Ga", 0.1667, 0.8333, 0.5059], ["Ga", 0.0, 0.0, 0.5059], ["Ga", 0.1667, 0.3333, 0.5059], ["Ga", 0.3333, 0.6667, 0.5059], ["Ga", 0.3333, 0.1667, 0.5059], ["Ga", 0.5, 0.5, 0.5059], ["Ga", 0.6667, 0.8333, 0.5059], ["Ga", 0.5, 0.0, 0.5059], ["Ga", 0.6667, 0.3333, 0.5059], ["Ga", 0.8333, 0.6667, 0.5059], ["Ga", 0.8333, 0.1667, 0.5059], ["N", 0.1667, 0.6667, 0.4917], ["N", 0.3333, 1.0, 0.4917], ["N", 0.1667, 0.1667, 0.4917], ["N", 0.3333, 0.5, 0.4917], ["N", 0.5, 0.8333, 0.4917], ["N", 0.5, 0.3333, 0.4917], ["N", 0.6667, 0.6667, 0.4917], ["N", 0.8333, 1.0, 0.4917], ["N", 0.6667, 0.1667, 0.4917], ["N", 0.8333, 0.5, 0.4917], ["N", 0.0, 0.8333, 0.4917], ["N", 1.0, 0.3333, 0.4917], ["Ga", 0.1667, 0.6667, 0.4484], ["Ga", 0.3333, 1.0, 0.4484], ["Ga", 0.1667, 0.1667, 0.4484], ["Ga", 0.3333, 0.5, 0.4484], ["Ga", 0.5, 0.8333, 0.4484], ["Ga", 0.5, 0.3333, 0.4484], ["Ga", 0.6667, 0.6667, 0.4484], ["Ga", 0.8333, 1.0, 0.4484], ["Ga", 0.6667, 0.1667, 0.4484], ["Ga", 0.8333, 0.5, 0.4484], ["Ga", 0.0, 0.8333, 0.4484], ["Ga", 1.0, 0.3333, 0.4484], ["N", 0.0, 0.5, 0.4343], ["N", 0.1667, 0.8333, 0.4343], ["N", 0.0, 0.0, 0.4343], ["N", 0.1667, 0.3333, 0.4343], ["N", 0.3333, 0.6667, 0.4343], ["N", 0.3333, 0.1667, 0.4343], ["N", 0.5, 0.5, 0.4343], ["N", 0.6667, 0.8333, 0.4343], ["N", 0.5, 0.0, 0.4343], ["N", 0.6667, 0.3333, 0.4343], ["N", 0.8333, 0.6667, 0.4343], ["N", 0.8333, 0.1667, 0.4343], ["Ga", 0.0, 0.5, 0.391], ["Ga", 0.1667, 0.8333, 0.391], ["Ga", 0.0, 0.0, 0.391], ["Ga", 0.1667, 0.3333, 0.391], ["Ga", 0.3333, 0.6667, 0.391], ["Ga", 0.3333, 0.1667, 0.391], ["Ga", 0.5, 0.5, 0.391], ["Ga", 0.6667, 0.8333, 0.391], ["Ga", 0.5, 0.0, 0.391], ["Ga", 0.6667, 0.3333, 0.391], ["Ga", 0.8333, 0.6667, 0.391], ["Ga", 0.8333, 0.1667, 0.391], ["N", 0.1667, 0.6667, 0.3768], ["N", 0.3333, 1.0, 0.3768], ["N", 0.1667, 0.1667, 0.3768], ["N", 0.3333, 0.5, 0.3768], ["N", 0.5, 0.8333, 0.3768], ["N", 0.5, 0.3333, 0.3768], ["N", 0.6667, 0.6667, 0.3768], ["N", 0.8333, 1.0, 0.3768], ["N", 0.6667, 0.1667, 0.3768], ["N", 0.8333, 0.5, 0.3768], ["N", 0.0, 0.8333, 0.3768], ["N", 1.0, 0.3333, 0.3768], ["H", 0.3333, 1.0, 0.3542], ["H", 0.1667, 0.1667, 0.3542], ["H", 0.3333, 0.5, 0.3542], ["H", 0.5, 0.8333, 0.3542], ["H", 0.6667, 0.6667, 0.3542], ["H", 0.6667, 0.1667, 0.3542], ["H", 0.8333, 0.5, 0.3542], ["H", 0.0, 0.8333, 0.3542], ["H", 1.0, 0.3333, 0.3542], ["Ga", 0.9997, 0.5014, 0.9999], ["Ga", 0.1705, 0.8365, 0.9994], ["Ga", 0.9977, 0.0009, 0.9992], ["Ga", 0.165, 0.3305, 0.0002], ["Ga", 0.3311, 0.6644, 0.9999], ["Ga", 0.3369, 0.1668, 0.9993], ["Ga", 0.4986, 0.4999, 0.0012], ["Ga", 0.6656, 0.8338, 0.0008], ["Ga", 0.4983, 0.9963, 0.0003], ["Ga", 0.669, 0.3349, 0.9999], ["Ga", 0.831, 0.6662, 0.0011], ["Ga", 0.8342, 0.171, 0.0005], ["N", 0.166, 0.6684, 0.0137], ["N", 0.335, 0.0005, 0.0146], ["N", 0.1688, 0.1643, 0.0136], ["N", 0.3308, 0.4976, 0.0141], ["N", 0.4969, 0.8307, 0.0146], ["N", 0.5013, 0.3327, 0.0142], ["N", 0.6656, 0.6683, 0.0149], ["N", 0.8322, 0.0026, 0.0143], ["N", 0.6646, 0.1659, 0.0135], ["N", 0.834, 0.501, 0.0149], ["N", 0.001, 0.8346, 0.0129], ["N", 0.0013, 0.3361, 0.0148], ["Ga", 0.1664, 0.667, 0.057], ["Ga", 0.3336, 0.0002, 0.0574], ["Ga", 0.1672, 0.1662, 0.057], ["Ga", 0.3328, 0.4996, 0.0573], ["Ga", 0.4994, 0.8329, 0.0575], ["Ga", 0.5002, 0.3328, 0.0573], ["Ga", 0.6665, 0.6671, 0.0577], ["Ga", 0.8333, 0.0005, 0.0573], ["Ga", 0.6663, 0.1666, 0.0571], ["Ga", 0.8336, 0.5, 0.0576], ["Ga", 0.0005, 0.8338, 0.0568], ["Ga", 0.0004, 0.3341, 0.0575], ["N", 0.0, 0.5, 0.0716], ["N", 0.1667, 0.8333, 0.0716], ["N", 0.0, 0.0, 0.0716], ["N", 0.1667, 0.3333, 0.0716], ["N", 0.3333, 0.6667, 0.0716], ["N", 0.3333, 0.1667, 0.0716], ["N", 0.5, 0.5, 0.0716], ["N", 0.6667, 0.8333, 0.0716], ["N", 0.5, 0.0, 0.0716], ["N", 0.6667, 0.3333, 0.0716], ["N", 0.8333, 0.6667, 0.0716], ["N", 0.8333, 0.1667, 0.0716], ["Ga", 0.0, 0.5, 0.1149], ["Ga", 0.1667, 0.8333, 0.1149], ["Ga", 0.0, 0.0, 0.1149], ["Ga", 0.1667, 0.3333, 0.1149], ["Ga", 0.3333, 0.6667, 0.1149], ["Ga", 0.3333, 0.1667, 0.1149], ["Ga", 0.5, 0.5, 0.1149], ["Ga", 0.6667, 0.8333, 0.1149], ["Ga", 0.5, 0.0, 0.1149], ["Ga", 0.6667, 0.3333, 0.1149], ["Ga", 0.8333, 0.6667, 0.1149], ["Ga", 0.8333, 0.1667, 0.1149], ["N", 0.1667, 0.6667, 0.1291], ["N", 0.3333, 1.0, 0.1291], ["N", 0.1667, 0.1667, 0.1291], ["N", 0.3333, 0.5, 0.1291], ["N", 0.5, 0.8333, 0.1291], ["N", 0.5, 0.3333, 0.1291], ["N", 0.6667, 0.6667, 0.1291], ["N", 0.8333, 1.0, 0.1291], ["N", 0.6667, 0.1667, 0.1291], ["N", 0.8333, 0.5, 0.1291], ["N", 0.0, 0.8333, 0.1291], ["N", 1.0, 0.3333, 0.1291], ["Ga", 0.1667, 0.6667, 0.1724], ["Ga", 0.3333, 1.0, 0.1724], ["Ga", 0.1667, 0.1667, 0.1724], ["Ga", 0.3333, 0.5, 0.1724], ["Ga", 0.5, 0.8333, 0.1724], ["Ga", 0.5, 0.3333, 0.1724], ["Ga", 0.6667, 0.6667, 0.1724], ["Ga", 0.8333, 1.0, 0.1724], ["Ga", 0.6667, 0.1667, 0.1724], ["Ga", 0.8333, 0.5, 0.1724], ["Ga", 0.0, 0.8333, 0.1724], ["Ga", 1.0, 0.3333, 0.1724], ["N", 0.0, 0.5, 0.1866], ["N", 0.1667, 0.8333, 0.1866], ["N", 0.0, 0.0, 0.1866], ["N", 0.1667, 0.3333, 0.1866], ["N", 0.3333, 0.6667, 0.1866], ["N", 0.3333, 0.1667, 0.1866], ["N", 0.5, 0.5, 0.1866], ["N", 0.6667, 0.8333, 0.1866], ["N", 0.5, 0.0, 0.1866], ["N", 0.6667, 0.3333, 0.1866], ["N", 0.8333, 0.6667, 0.1866], ["N", 0.8333, 0.1667, 0.1866], ["Ga", 0.0, 0.5, 0.2299], ["Ga", 0.1667, 0.8333, 0.2299], ["Ga", 0.0, 0.0, 0.2299], ["Ga", 0.1667, 0.3333, 0.2299], ["Ga", 0.3333, 0.6667, 0.2299], ["Ga", 0.3333, 0.1667, 0.2299], ["Ga", 0.5, 0.5, 0.2299], ["Ga", 0.6667, 0.8333, 0.2299], ["Ga", 0.5, 0.0, 0.2299], ["Ga", 0.6667, 0.3333, 0.2299], ["Ga", 0.8333, 0.6667, 0.2299], ["Ga", 0.8333, 0.1667, 0.2299], ["N", 0.1667, 0.6667, 0.244], ["N", 0.3333, 1.0, 0.244], ["N", 0.1667, 0.1667, 0.244], ["N", 0.3333, 0.5, 0.244], ["N", 0.5, 0.8333, 0.244], ["N", 0.5, 0.3333, 0.244], ["N", 0.6667, 0.6667, 0.244], ["N", 0.8333, 1.0, 0.244], ["N", 0.6667, 0.1667, 0.244], ["N", 0.8333, 0.5, 0.244], ["N", 0.0, 0.8333, 0.244], ["N", 1.0, 0.3333, 0.244], ["H", 0.3333, 1.0, 0.2666], ["H", 0.1667, 0.1667, 0.2666], ["H", 0.3333, 0.5, 0.2666], ["H", 0.5, 0.8333, 0.2666], ["H", 0.6667, 0.6667, 0.2666], ["H", 0.6667, 0.1667, 0.2666], ["H", 0.8333, 0.5, 0.2666], ["H", 0.0, 0.8333, 0.2666], ["H", 1.0, 0.3333, 0.2666], ["O", 0.1822, 0.3524, 0.663], ["O", 0.3466, 0.1039, 0.7648], ["O", 0.4642, 0.7525, 0.9082], ["Ti", 0.9893, 0.1625, 0.9412], ["O", 0.2616, 0.3571, 0.8156], ["Ti", 0.9757, 0.7908, 0.8392], ["O", 0.1821, 0.6513, 0.9004], ["O", 0.5663, 0.7047, 0.8057], ["Ti", 0.3014, 0.6098, 0.9215], ["O", 0.0572, 0.6844, 0.8525], ["O", 0.9692, 0.0067, 0.9592], ["O", 0.4736, 0.0075, 0.9022], ["Ti", 0.8291, 0.0088, 0.8383], ["O", 0.4845, 0.9768, 0.9587], ["Ti", 0.3587, 0.989, 0.6795], ["O", 0.6861, 0.5583, 0.7077], ["Ti", 0.0245, 0.4076, 0.7691], ["O", 0.71, 0.2814, 0.9051], ["Ti", 0.1353, 0.3164, 0.8854], ["O", 0.8465, 0.08, 0.8022], ["Ti", 0.1528, 0.6705, 0.688], ["O", 0.535, 0.7937, 0.7067], ["O", 0.0331, 0.8156, 0.799], ["O", 0.6222, 0.3416, 0.7451], ["O", 0.3423, 0.1221, 0.6611], ["O", 0.1958, 0.8629, 0.9583], ["O", 0.8669, 0.3171, 0.7482], ["Ti", 0.6851, 0.215, 0.732], ["O", 0.1038, 0.4265, 0.8607], ["O", 0.8481, 0.2027, 0.9595], ["O", 0.2763, 0.4437, 0.9069], ["O", 0.7668, 0.3367, 0.6987], ["O", 0.9882, 0.5246, 0.6626], ["O", 0.48, 0.5252, 0.8448], ["Ti", 0.6165, 0.6845, 0.6929], ["Ti", 0.6546, 0.1147, 0.8905], ["Ti", 0.8703, 0.3612, 0.935], ["O", 0.2969, 0.6541, 0.6599], ["O", 0.6453, 0.8394, 0.9607], ["O", 0.0213, 0.8719, 0.7289], ["Ti", 0.6571, 0.9728, 0.6821], ["O", 0.3619, 0.1494, 0.9587], ["Ti", 0.1278, 0.0389, 0.8787], ["O", 0.9638, 0.8722, 0.877], ["O", 0.5576, 0.3343, 0.8609], ["O", 0.5057, 0.9791, 0.6605], ["Ti", 0.2154, 0.985, 0.7985], ["Ti", 0.0227, 0.7248, 0.7488], ["O", 0.3168, 0.6498, 0.9597], ["Ti", 0.4583, 0.6782, 0.7431], ["O", 0.4238, 0.54, 0.7144], ["Ti", 0.0295, 0.533, 0.8748], ["O", 0.9927, 0.6346, 0.712], ["O", 0.2635, 0.2419, 0.8693], ["Ti", 0.3827, 0.5597, 0.8119], ["Sr", 0.993, 0.7627, 0.9244], ["O", 0.163, 0.9682, 0.8418], ["O", 0.8479, 0.4097, 0.8527], ["Ti", 0.5692, 0.8959, 0.9343], ["Ti", 0.3085, 0.5149, 0.6808], ["O", 0.0929, 0.2926, 0.7647], ["Ti", 0.5172, 0.2517, 0.7827], ["Ti", 0.8044, 0.2744, 0.8256], ["O", 0.6951, 0.3613, 0.9588], ["Ti", 0.3939, 0.9802, 0.7453], ["O", 0.8617, 0.698, 0.6633], ["Ti", 0.658, 0.7051, 0.8396], ["O", 0.0109, 0.9923, 0.664], ["O", 0.1803, 0.5335, 0.7065], ["O", 0.5374, 0.4326, 0.7837], ["O", 0.0964, 0.6057, 0.7694], ["O", 0.3254, 0.5743, 0.7722], ["O", 0.6212, 0.6846, 0.75], ["O", 0.569, 0.1022, 0.7631], ["O", 0.0591, 0.1327, 0.9046], ["O", 0.6674, 0.5339, 0.9053], ["O", 0.2091, 0.857, 0.7631], ["Sr", 0.318, 0.8432, 0.8624], ["O", 0.9862, 0.4985, 0.9591], ["O", 0.4892, 0.5551, 0.6616], ["O", 0.4772, 0.0882, 0.7115], ["O", 0.3015, 0.6602, 0.823], ["O", 0.7977, 0.1168, 0.66], ["O", 0.7928, 0.8444, 0.7054], ["O", 0.1328, 0.2934, 0.9606], ["O", 0.9022, 0.5231, 0.9035], ["O", 0.422, 0.8247, 0.7586], ["O", 0.8086, 0.6532, 0.9605], ["O", 0.668, 0.8498, 0.8583], ["Ti", 0.7249, 0.4648, 0.8751], ["O", 0.2191, 0.9841, 0.9042], ["Ti", 0.6577, 0.4997, 0.9445], ["Ti", 0.7987, 0.5014, 0.6841], ["O", 0.8404, 0.8488, 0.8231], ["O", 0.7269, 0.078, 0.7154], ["O", 0.3239, 0.8981, 0.8098], ["O", 0.1048, 0.0796, 0.7914], ["O", 0.9858, 0.3187, 0.9116], ["Ti", 0.2761, 0.7383, 0.7866], ["Sr", 0.9643, 0.2903, 0.6952], ["Sr", 0.8546, 0.8941, 0.7683], ["O", 0.7235, 0.0302, 0.9135], ["O", 0.7309, 0.1192, 0.8516], ["O", 0.0119, 0.1384, 0.8466], ["O", 0.6732, 0.2812, 0.8053], ["O", 0.5085, 0.4893, 0.961], ["O", 0.7801, 0.6218, 0.8498], ["Ti", 0.6564, 0.5248, 0.7516], ["O", 0.6645, 0.8278, 0.6599], ["O", 0.8365, 0.6319, 0.7625], ["Ti", 0.4022, 0.3244, 0.8426], ["O", 0.3857, 0.189, 0.8156], ["Ti", 0.0814, 0.2176, 0.8038], ["Ti", 0.34, 0.0066, 0.9379], ["Ti", 0.9449, 0.8511, 0.6897], ["O", 0.2768, 0.8381, 0.7097], ["O", 0.1864, 0.8301, 0.6606], ["O", 0.9805, 0.3548, 0.8071], ["O", 0.679, 0.4249, 0.6548]]}, "definitions": "The barrier for holes is the channel's valence edge less the insulator's, and that for electrons is the insulator's conduction edge less the channel's. By our own rule, the glass's valence edge passes over one filled level for every 20 anions, which in oxides usually puts it 0.2 to 0.7 eV under the highest, and with nitrogen can put it further. Its conduction edge passes over up to as many empty levels that are spread over fewer than ten atoms.", "run_times": ["r²SCAN and HSE06 on the channel's crystal (4 atoms): 11 s on 16 vCPUs (Intel Xeon).", "melt, quench and vibrations of the glass with PET-MAD, 6 runs (104 atoms): 816 to 1,072 s each on 4 vCPUs (Intel Xeon).", "r²SCAN relaxation of the glass in the DFT code, 6 runs (104 atoms): 314 to 592 s each on 16 vCPUs (AMD EPYC, Intel Xeon).", "levels of the glass in the DFT code, once with HSE06 and twice with dielectric-dependent PBE0, 6 runs (104 atoms): 288 to 495 s each on 16 vCPUs (AMD EPYC).", "melt and quench of the insulator on the channel with PET-MAD, 10 runs (287 atoms): 1,360 to 2,589 s each on 16 vCPUs (AMD EPYC).", "r²SCAN relaxation of the stack in the DFT code, 10 runs (377 atoms): 445 to 1,117 s each on 16 vCPUs (AMD EPYC, Intel Xeon)."]}